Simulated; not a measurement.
{"formula": "Ti4Ta2Nb", "space_group": "P-1", "property": "Bader charges", "method": {"name": "r²SCAN, with Bader's analysis of the density", "program": "our DFT code", "known_error": "In our tests on over 100 crystals, our DFT code's and VASP's mean charges of an element differed by 0.01 e in the median, and by about 0.3 e at most, in perchlorates, where our DFT code's match a calculation with all the electrons."}, "notes": ["Sites are numbered by element in the order of the structure's list, and are given only where an element's atoms differ by 0.05 e or more.", "A Bader charge is not an oxidation state: in a salt it's usually smaller, and in an alloy it also counts how the atoms share the space.", "Our own script averages the atoms' charges, and gives any maximum of the density on a bond between two like atoms of a non-metal or metalloid to those atoms.", "Electrons between the atoms, as in an electride, count as an atom's unless the density has a maximum there.", "The values leave out spin–orbit coupling."], "caution": "The crystal's structure or ground state is in some doubt; see the notes after the results.", "values": {"mean_charges_e": {"Ti": 0.56, "Ta": -0.83, "Nb": -0.57}, "charges_of_unlike_sites_e": {"Ti1": 0.51, "Ti2": 0.61}, "mean_basin_volumes_Å3": {"Ti": 14.3, "Ta": 22.7, "Nb": 20.7}}, "structure": {"cell": {"a": 2.814, "b": 7.168, "c": 7.174, "alpha": 118.14, "beta": 95.84, "gamma": 99.22}, "sites": [["Ti", "2i", 0.208, 0.721, 0.1478], ["Ti", "2i", 0.4599, 0.5707, 0.7201], ["Ta", "2i", 0.1313, 0.8589, 0.577], ["Nb", "1a", 0, 0, 0]], "relaxed_in": "r²SCAN", "starting_structure": "a calculated one from the Alexandria database"}, "ground_state": {"method": "r²SCAN", "program": "our DFT code", "energy_above_hull_meV_per_atom": 69, "magnetic_order": "antiferromagnetic"}, "notes_on_the_results": {"notes": ["The remaining notes are on the crystal's structure and ground state.", "DFT often gives a metal weak moments that the real one lacks, so this one's may not be real."]}, "run_times": {"this_property": ["Our DFT code, r²SCAN single point with Bader charges (14 atoms, 420 k-points, spin-polarised): 1.8 min on 16 vCPUs (AMD EPYC)."]}}